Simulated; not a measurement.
{"formula": "GaF3", "space_group": "Im-3", "property": "refractive index and optical absorption", "method": {"name": "r²SCAN by independent particles, moved to HSE06's gap, without excitons, local fields, phonons or spin–orbit coupling", "program": "dft", "known_error": "In our tests on 54 crystals with direct gaps over 1.2 eV, it missed the refractive index measured below the gap by 3% on average, while Abbe numbers were about a quarter too high, and absorption near the edge was often only half the measured."}, "notes": ["The onsets rest on HSE06's gap, which is too narrow in such halides, and leave out excitons, which lower a real edge and so take back part of that error. In our tests on five, that gap lay from 1.5 eV under the measured edge of absorption to 0.3 above it.", "The remaining notes are on the crystal's structure and ground state.", "The gap of a halide in r²SCAN is typically 25 to 35% too narrow, by our tests."], "structure": {"cell": {"a": 7.297}, "sites": [["Ga", "8c", 0.25, 0.25, 0.25], ["F", "24g", 0, 0.1998, 0.2927]], "relaxed_in": "r²SCAN", "starting_structure": "a calculated one from the Open Quantum Materials Database"}, "values": {"refractive_index_at_long_wavelengths": 1.44, "electronic_permittivity": 2.06, "refractive_index_at_589_nm": 1.44, "abbe_number": 99, "onset_of_direct_absorption_at_1_per_μm_eV": 8.06, "onset_above_band_gap_eV": 0.41, "onset_of_direct_absorption_at_10_per_μm_eV": 8.41, "direct_absorption_at_589_nm_per_μm": 0, "efficiency_of_an_ideal_solar_cell_0.5_μm_thick_by_direct_absorption_percent": 0.0}, "measured": ["Measured on GaF3 (R-3c): refractive index 1.438 (at 589 nm).", "Measured on GaF3 (R-3c): refractive index 1.457 (at 589 nm).", "Measured on GaF3 (R-3c): refractive index 1.457 (at 589 nm, only one index listed)."], "ground_state": {"method": "r²SCAN", "program": "dft", "energy_above_hull_meV_per_atom": 9, "magnetic_order": "none"}, "notes_on_the_results": {"notes": ["Every transition is moved up by 1.53 eV, which makes the least direct gap 7.66 eV, as in HSE06. That is also its band gap, to within 0.02 eV.", "The transition across r²SCAN's least direct gap, at Γ, is forbidden or nearly so: its Kane energy 2|p|²/m is under 0.01 eV. The first transition at that point whose mean Kane energy is 1 eV or more lies 0.40 eV higher.", "Direct absorption that is under 1 per μm, but can still matter in a thick piece, begins at the least direct gap of 7.66 eV.", "Up to 15 eV, the mean ε₂, smoothed by 0.1 eV, has peaks of 0.99 at 11.0 eV, 1.2 at 13.3 eV and 1.8 at 14.4 eV.", "The remaining notes are on the crystal's structure and ground state.", "The crystal lies 9 meV per atom above another structure of this formula, a measured one (COD 8100893) in space group R-3c."]}, "run_times": {"this_property": ["HSE06 single point with band energies (16 atoms, 3×3×3 k-mesh, bands at 3 k-points): 10 s on 16 vCPUs (AMD EPYC).", "r²SCAN single point with independent-particle optics (16 atoms, 5×5×5 k-mesh, 115 bands, k·p interpolation between the k-points): 31 s on 4 vCPUs (AMD EPYC).", "r²SCAN single point with independent-particle optics (16 atoms, 5×5×5 k-mesh, 1 k-point for the optics, 32 empty bands): 7 s on 4 vCPUs (AMD EPYC).", "Together these used 5.2 vCPU-minutes."]}}